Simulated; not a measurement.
{"material": "amorphous Ti₆₇Nb₁₇Ga₉Zr₇ oxide", "family": "optical oxide films and glasses", "design": {"base": "Ti", "second": "Nb", "second_percent": 17, "third": "Ga", "third_percent": 9, "fourth": "Zr", "fourth_percent": 7}, "nominal_atomic_percent": {"Ga": 2.96, "Nb": 5.59, "O": 67.11, "Ti": 22.04, "Zr": 2.3}, "method": "One cell of this glass, which learned potentials quenched from the melt and DFT then relaxed. One cell's values scatter about the glass's. Springs kept the hot anions from pairing. So fast a quench leaves more disorder than a real glass has, and the composition may really crystallise or unmix. VASP then calculated the cells in r²SCAN+rVV10 at one k-point, without spin. A cell counts as relaxed if no force is over 0.15 eV/Å. A learned potential proposes how the ions follow a strain or a field, and directions in which it slides are pinned. That can leave one cell's modulus a fifth too high. The moduli are Voigt's averages, an upper bound. Neighbours are counted within 1.32 times the cation's usual distance to its three nearest anions, and their means are over the cations. The mean bond length averages each kind of bond's median. The formation energy is from the elements' crystals and molecules, whose runs had their own cutoff and k-meshes, with no correction. The electrons' responses are plain r²SCAN's. The spectrum is of independent electrons on a finer mesh, with the empty bands raised by HSE06's shift. Tauc's line is fitted where α is 30,000 to 200,000 per cm, and no gap is given where it ends well below the cells' lowest transitions. The index is at 633 nm, from ε∞ in a finite field, with that spectrum's dispersion.", "check_against_measurements": {"summary": "Against measurements on dense films and bulk glasses of oxides and oxynitrides, this method's mean error, and its root-mean-square error in a change, were: density 1% low and 5% (45 cases); Young's modulus 18% low and 21% (29 cases); index 1% high and 3% (34 cases); dielectric constant κ 3% low and 37% (76 cases); Tauc gap 13% low and 23% (31 cases, and 1 with no value). Over amorphous materials of all sorts, they were 1% high and 2% for 50 bond lengths, and 1% high and 13% for 53 coordination numbers. No formation energy or thermal conductivity was compared.", "properties": {"density": {"bar": "met", "least_change_taken_as_resolved": "12%"}, "Young's modulus": {"bar": "missed, with an error in a change of 21% (23% among films), against a bar of 11% and 64% for predicting no change", "least_change_taken_as_resolved": "26%"}, "refractive index": {"bar": "missed, with an error in a change of 4.1% among films, against a bar of 3.5% and 19% for predicting no change", "least_change_taken_as_resolved": "7%"}, "dielectric constant κ": {"bar": "missed, with an error in a change of 37% (45% among films), against a bar of 15% and 90% for predicting no change", "least_change_taken_as_resolved": "57%"}, "Tauc gap": {"bar": "missed, with an error in a change of 23%, against a bar of 9% and 39% for predicting no change", "least_change_taken_as_resolved": "26%"}, "mean bond length": {"bar": "missed, with an error in a change of 2.7% among films, against a bar of 2% and 22% for predicting no change", "least_change_taken_as_resolved": "4%"}, "mean coordination number": {"bar": "missed, with an error in a change of 13% (15% among films), against a bar of 10% and 69% for predicting no change", "least_change_taken_as_resolved": "17%"}}}, "atoms_in_the_cell": {"Ga": 3, "Nb": 5, "O": 65, "Ti": 22, "Zr": 2}, "density_g_per_cm3": 4.509, "youngs_modulus_gpa": 135.888, "mean_coordination": 5.906, "mean_bond_length_angstrom": 1.983, "formation_energy_ev_per_atom": -3.138, "static_dielectric_constant": 29.487, "refractive_index": 2.415, "tauc_gap_ev": 3.884, "bulk_modulus_gpa": 136.815, "shear_modulus_gpa": 50.915, "electronic_dielectric_constant": 5.495, "hse06_gap_between_levels_at_gamma_ev": 3.733, "failures": [], "structure_from_the_learned_potential": {"cubic_cell_side_angstrom": 10.296, "positions_angstrom": {"Ga": [[3.648, 7.77, 3.261], [6.918, 0.602, 6.516], [7.316, 6.6, 9.44]], "Nb": [[0.834, 6.499, 3.707], [3.072, 4.435, 1.831], [1.998, 2.466, 9.321], [2.484, 3.151, 4.923], [4.203, 5.72, 8.875]], "O": [[0.566, 2.822, 5.479], [5.623, 9.776, 7.285], [9.926, 5.215, 3.07], [1.7, 3.46, 2.957], [2.174, 6.31, 8.749], [4.077, 1.881, 5.65], [5.497, 7.496, 5.701], [7.12, 4.981, 2.507], [3.723, 6.42, 6.96], [8.874, 9.775, 4.627], [3.899, 5.536, 0.345], [1.154, 5.185, 5.526], [4.212, 10.199, 0.319], [8.628, 7.886, 9.449], [1.138, 8.119, 0.056], [6.281, 2.394, 0.23], [6.506, 2.922, 4.341], [2.268, 6.09, 2.441], [7.732, 4.838, 9.921], [10.269, 5.853, 7.632], [2.997, 8.938, 6.96], [8.321, 3.649, 7.595], [0.25, 7.841, 2.614], [2.576, 1.45, 3.892], [0.533, 3.512, 8.442], [4.994, 6.479, 3.415], [3.627, 8.141, 1.466], [3.556, 4.118, 6.239], [6.026, 5.045, 5.745], [3.147, 3.952, 8.603], [8.572, 3.17, 1.571], [6.27, 0.153, 4.759], [2.699, 6.996, 4.726], [8.345, 1.861, 5.66], [8.409, 1.458, 9.648], [8.554, 4.897, 5.511], [7.681, 0.887, 2.425], [4.084, 1.818, 9.042], [2.277, 1.821, 7.401], [4.792, 3.733, 1.827], [6.103, 6.906, 0.573], [1.711, 4.208, 0.303], [0.55, 8.65, 7.612], [2.919, 2.293, 0.934], [9.263, 9.762, 0.713], [6.012, 6.646, 8.147], [1.829, 0.298, 9.287], [8.353, 10.073, 7.439], [4.251, 7.899, 9.213], [3.85, 9.4, 4.045], [6.578, 9.563, 9.853], [5.055, 1.319, 2.494], [0.259, 7.617, 5.284], [6.206, 8.782, 2.256], [0.546, 0.206, 6.03], [10.146, 1.403, 3.046], [10.046, 5.898, 0.328], [1.848, 10.17, 1.867], [6.23, 2.259, 7.174], [8.229, 7.604, 6.651], [8.353, 6.931, 1.633], [3.593, 4.444, 3.943], [5.518, 4.161, 8.486], [7.543, 7.508, 4.005], [0.532, 1.922, 0.567]], "Ti": [[9.805, 7.925, 0.793], [5.249, 8.587, 0.493], [4.643, 1.636, 0.591], [4.415, 0.722, 4.138], [8.21, 9.797, 9.323], [0.819, 5.23, 9.321], [10.013, 4.352, 6.616], [7.144, 3.351, 9.01], [2.434, 9.305, 0.468], [8.834, 5.066, 1.602], [7.236, 3.552, 5.859], [4.827, 8.249, 7.349], [1.795, 10.204, 7.444], [4.335, 5.721, 5.241], [1.491, 1.644, 2.274], [6.605, 6.811, 2.457], [9.118, 1.408, 1.035], [4.306, 2.73, 7.451], [9.842, 1.267, 4.893], [7.346, 9.724, 3.479], [9.524, 8.878, 6.268], [7.172, 6.682, 5.589]], "Zr": [[1.682, 7.001, 6.771], [6.625, 2.913, 2.39]]}}, "structure_relaxed_by_dft": {"cubic_cell_side_angstrom": 10.279, "positions_angstrom": {"Ga": [[3.624, 7.742, 3.247], [6.913, 0.617, 6.497], [7.332, 6.591, 9.401]], "Nb": [[0.83, 6.47, 3.727], [3.065, 4.43, 1.842], [1.993, 2.477, 9.31], [2.464, 3.134, 4.937], [4.215, 5.742, 8.88]], "O": [[0.538, 2.826, 5.462], [5.626, 9.761, 7.264], [9.898, 5.196, 3.078], [1.687, 3.445, 2.957], [2.171, 6.302, 8.752], [4.113, 1.898, 5.632], [5.466, 7.475, 5.68], [7.113, 4.972, 2.497], [3.719, 6.396, 6.969], [8.855, 9.759, 4.62], [3.88, 5.521, 0.36], [1.13, 5.186, 5.516], [4.205, 10.158, 0.282], [8.634, 7.893, 9.44], [1.129, 8.111, 0.054], [6.265, 2.406, 0.227], [6.489, 2.915, 4.331], [2.271, 6.1, 2.453], [7.738, 4.829, 9.895], [10.245, 5.846, 7.625], [2.992, 8.925, 6.945], [8.318, 3.651, 7.579], [0.234, 7.834, 2.642], [2.571, 1.439, 3.901], [0.535, 3.504, 8.421], [4.987, 6.458, 3.401], [3.629, 8.12, 1.446], [3.504, 4.108, 6.258], [5.997, 5.026, 5.737], [3.145, 3.931, 8.629], [8.56, 3.163, 1.561], [6.263, 0.151, 4.735], [2.701, 6.985, 4.748], [8.321, 1.854, 5.653], [8.402, 1.454, 9.628], [8.523, 4.897, 5.501], [7.67, 0.89, 2.42], [4.083, 1.784, 9.001], [2.271, 1.827, 7.338], [4.783, 3.757, 1.875], [6.092, 6.879, 0.55], [1.681, 4.186, 0.31], [0.55, 8.651, 7.61], [2.946, 2.307, 0.936], [9.242, 9.749, 0.73], [6.022, 6.65, 8.109], [1.836, 0.319, 9.266], [8.345, 10.052, 7.421], [4.239, 7.877, 9.184], [3.844, 9.384, 4.02], [6.568, 9.567, 9.831], [5.044, 1.307, 2.468], [0.266, 7.615, 5.283], [6.198, 8.766, 2.228], [0.547, 0.202, 6.003], [10.143, 1.388, 3.034], [10.036, 5.903, 0.347], [1.864, 10.143, 1.856], [6.232, 2.271, 7.189], [8.214, 7.581, 6.639], [8.335, 6.925, 1.634], [3.574, 4.434, 3.962], [5.506, 4.174, 8.475], [7.514, 7.493, 4.004], [0.543, 1.907, 0.563]], "Ti": [[9.794, 7.922, 0.831], [5.259, 8.567, 0.495], [4.641, 1.6, 0.545], [4.41, 0.725, 4.117], [8.203, 9.784, 9.3], [0.807, 5.237, 9.312], [9.985, 4.329, 6.626], [7.123, 3.342, 8.994], [2.432, 9.279, 0.454], [8.827, 5.043, 1.604], [7.221, 3.552, 5.848], [4.826, 8.236, 7.323], [1.8, 10.206, 7.424], [4.313, 5.714, 5.239], [1.503, 1.636, 2.262], [6.601, 6.789, 2.447], [9.106, 1.4, 1.033], [4.299, 2.726, 7.425], [9.823, 1.257, 4.876], [7.34, 9.704, 3.464], [9.513, 8.86, 6.26], [7.157, 6.656, 5.582]], "Zr": [[1.68, 7.005, 6.778], [6.606, 2.906, 2.385]]}}, "run_times": ["melt and quench on the learned potential PET-MAD-S 1.6 (with VASP's single points, to correct its pressure), 6 runs (97 to 103 atoms): 7,315 to 8,026 s each on 4 vCPUs (AMD EPYC).", "r²SCAN+rVV10 relaxation in VASP, 6 runs (97 to 103 atoms): 675 to 5,627 s each on 16 vCPUs (AMD EPYC).", "r²SCAN response to a field in VASP, 4 runs (97 to 103 atoms): 2,006 to 3,313 s each on 16 vCPUs (AMD EPYC).", "r²SCAN+rVV10 force constants in VASP, 4 runs (97 to 103 atoms): 1,506 to 2,871 s each on 16 vCPUs (AMD EPYC).", "r²SCAN+rVV10 elastic constants in VASP, 6 runs (97 to 103 atoms): 2,056 to 5,303 s each on 16 vCPUs (AMD EPYC, Intel Xeon).", "HSE06 levels in VASP, 4 runs (97 to 103 atoms): 204 to 342 s each on 16 vCPUs (AMD EPYC).", "r²SCAN optical spectrum in VASP, 4 runs (97 to 103 atoms): 689 to 1,180 s each on 16 vCPUs (AMD EPYC)."]}